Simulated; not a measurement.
{"material": "amorphous SiO₂/largely crystalline HfO₂ with an oxide layer of 75% Ge and 25% B", "family": "dipole layers between amorphous silica and largely crystalline hafnia", "design": {"dopant": "Ge", "codopant": "B", "share": 25}, "added_cations_1e14_per_cm2": {"B": 1.81, "Ge": 5.44}, "method": "Learned potentials made this structure. NEP89 quenched the two films, and PET-MAD relaxed them, and then, with every mass set to 25 u, melted the middle of the stack at 5000 K, held it at 3200 K for 4.5 ps, cooled it to 1400 K in 9 ps and then to 100 K, and relaxed it. r²SCAN at 500 eV (PAW, Γ point, dipole correction) then relaxed it for up to 12 steps, towards 0.12 eV/Å. Atoms tagged 0 stayed where the potentials put them, and those tagged 2 moved as one body. The undoped stacks' and crystalline oxides' values were calculated beforehand in the DFT code, with the same PAW files. A threshold shift is the vacuum step of a blank, which is the same stack with a layer of HfO₂, less this stack's.", "check_against_measurements": "This method missed its check: for six elements, differences between mean shifts were 0.32 V off, where 0.25 was allowed and predicting no change gives 0.44. That supports a large change's direction, and not its size. The other quantities are unchecked. No measured shift was compared for B. No measured shift was compared for Ge.", "limits": "There is no silicon channel, gate metal or fixed charge, and the layer was put at the interface by hand. The potentials have no explicit long-range electrostatics. PET-MAD's energies favour large dipoles more than r²SCAN's do, so it probably exaggerates differences between layers. The slab's free faces can set its gap. The melt's height is fixed by an assumed volume for each oxide, which the added thickness mostly repeats.", "note": "This is one small glass. Its step scatters from glass to glass by 0.6 to 1.2 V, depending on the layer, so only the mean of many is a prediction. A state's shares are as the DFT code divides it among the atoms, and another division would give other shares.", "zero_of_the_shifts": "The blank only adds HfO₂ to HfO₂, which should shift nothing, yet its vacuum step lies 0.26 ± 0.05 V from that of the stack with no layer, for an unknown cause. So the zero of these shifts is unsure by about that much, and those from the blank were mostly more negative than the measured ones. This layer's mean shift is negative from the blank and positive from the stack with no layer, so the calculation doesn't show which way it moves a threshold.", "threshold_shift_of_all_cells_V": {"mean": -0.161, "standard_error": 0.087, "cells": 124, "mean_from_the_stack_with_no_layer": 0.099}, "r2SCAN": {"vacuum_step_hafnia_less_silica_eV": -1.378, "slab_gap_eV": 4.284, "highest_filled_state_shares": {"O": 0.95, "Si": 0.0, "Hf": 0.05, "Ge": 0.0, "B": 0.0}, "lowest_empty_state_shares": {"O": 0.42, "Si": 0.0, "Hf": 0.52, "Ge": 0.06, "B": 0.0}, "threshold_shift_V": 0.462, "largest_force_left_eV_per_angstrom": 0.095, "dopants": {"B": {"effective_coordination_number": 2.94, "oxygen_bond_angstrom": 1.371, "share_of_its_oxygens_on_Si": 0.0, "share_of_its_oxygens_on_Hf": 0.67}, "Ge": {"effective_coordination_number": 4.41, "oxygen_bond_angstrom": 1.795, "share_of_its_oxygens_on_Si": 0.29, "share_of_its_oxygens_on_Hf": 0.54}}, "Si_O_Si_bridges": 44, "oxygens_on_one_Si": 8, "O_O_bonds": 0}, "structure_from_the_learned_potentials": {"cell_angstrom": [10.5, 10.5, 30.0], "elements": "O O O O O O O O O O Si O O Si O Si O Si Si Si O O Si O Si Si O O O O O O O O O Si Si Si Si O O O O Si Si Si Si O O O O O O Si O Si Si Si O Si Si O O O Si O O O O O O O O O Hf O O Hf O O O O Hf Hf O Hf Hf O O O O O O O Hf Hf Hf O O O Hf O O O O Hf O O O O O Hf Hf O O O O Hf O O O Hf Hf O O Hf Hf O O O Hf O Hf O O Hf Hf O Hf O Hf O O O Ge O B Ge O O O O Ge O Ge Ge B O O O O O Ge O O O O", "tags": "11111101011001100110110011000111111010000000110010101101010001010100000021221212222211112112111112211221111222121222221121212211222221111121221111111111111111111111111", "positions_angstrom": [[1.756, 6.268, 11.878], [6.561, 6.602, 13.507], [9.542, 9.785, 11.207], [1.249, 0.514, 10.399], [9.767, 3.92, 10.813], [0.008, 4.946, 13.13], [4.453, 9.65, 7.167], [4.672, 10.47, 18.804], [8.537, 1.467, 6.718], [9.446, 6.449, 11.349], [3.289, 5.869, 12.21], [7.376, 3.233, 5.406], [0.946, 4.693, 7.407], [3.716, 3.042, 13.758], [5.523, 0.308, 11.052], [6.876, 3.673, 9.329], [5.668, 2.308, 6.93], [4.318, 0.976, 11.923], [1.789, 2.03, 10.618], [7.638, 4.477, 6.446], [7.436, 4.804, 10.338], [6.989, 2.114, 9.815], [7.037, 1.801, 6.191], [3.736, 7.984, 9.226], [10.352, 3.547, 12.279], [10.383, 10.272, 9.928], [4.227, 7.091, 6.819], [0.634, 2.072, 6.999], [2.06, 8.692, 7.301], [8.616, 9.359, 13.544], [4.044, 7.055, 13.065], [4.029, 5.799, 10.76], [4.038, 3.38, 15.328], [1.228, 2.799, 11.922], [7.353, 4.05, 13.496], [10.15, 5.696, 7.431], [7.22, 9.998, 14.014], [1.544, 3.213, 7.737], [5.978, 0.838, 9.578], [6.539, 0.26, 5.814], [0.088, 8.867, 9.133], [5.784, 6.479, 8.796], [7.687, 3.846, 7.944], [4.573, 2.698, 8.056], [5.564, 7.661, 12.812], [4.818, 7.003, 9.997], [0.469, 8.68, 7.551], [9.09, 5.178, 6.306], [5.686, 7.735, 11.171], [5.279, 3.87, 8.971], [3.441, 10.314, 12.662], [10.352, 9.984, 6.775], [3.326, 1.881, 11.03], [9.976, 9.368, 12.724], [9.738, 0.863, 8.906], [0.215, 6.413, 12.386], [5.798, 6.813, 7.189], [9.005, 5.257, 10.35], [4.536, 1.378, 9.012], [9.944, 0.983, 7.305], [3.575, 8.362, 7.637], [7.126, 1.045, 13.506], [6.461, 5.6, 6.36], [1.972, 9.521, 15.086], [6.073, 9.755, 7.03], [8.5, 2.495, 15.584], [9.519, 5.755, 8.924], [6.605, 8.215, 6.878], [3.15, 3.108, 7.396], [6.627, 10.364, 8.446], [1.504, 2.949, 9.324], [10.481, 7.232, 7.034], [4.593, 1.397, 22.777], [2.985, 5.24, 20.9], [1.091, 8.118, 24.167], [1.088, 9.372, 22.584], [8.355, 7.592, 19.602], [6.339, 5.533, 23.066], [4.799, 2.119, 13.002], [1.093, 6.646, 22.779], [6.339, 4.159, 24.537], [8.087, 9.374, 22.584], [9.84, 5.535, 23.067], [4.592, 2.866, 24.168], [4.648, 5.634, 18.978], [2.594, 1.401, 18.994], [6.098, 1.47, 19.368], [9.479, 5.286, 20.825], [8.09, 6.649, 22.776], [0.844, 1.952, 19.745], [3.376, 4.417, 12.979], [1.094, 4.12, 22.587], [6.462, 7.598, 17.426], [6.299, 0.117, 21.002], [7.94, 3.588, 17.092], [1.178, 9.291, 20.41], [2.796, 9.355, 16.844], [2.842, 1.719, 24.594], [2.84, 4.16, 24.545], [2.869, 7.529, 17.589], [4.699, 4.247, 20.505], [9.836, 1.72, 24.594], [2.842, 6.97, 24.594], [6.022, 8.145, 20.214], [6.453, 5.415, 20.956], [6.283, 9.499, 17.168], [9.659, 4.978, 16.772], [6.34, 9.41, 24.542], [8.091, 1.402, 22.768], [4.59, 6.648, 22.775], [2.804, 0.175, 20.892], [9.838, 0.284, 23.067], [6.486, 6.555, 19.058], [6.339, 6.968, 24.594], [9.84, 6.97, 24.593], [4.596, 9.373, 22.582], [4.588, 4.121, 22.586], [2.84, 0.284, 23.067], [1.753, 10.01, 18.611], [9.816, 10.041, 20.754], [1.089, 1.397, 22.784], [2.633, 6.467, 19.22], [4.592, 8.118, 24.166], [0.704, 7.459, 19.757], [2.841, 9.411, 24.536], [8.09, 2.868, 24.163], [4.505, 9.377, 20.527], [4.231, 2.438, 19.711], [8.09, 4.126, 22.581], [6.345, 1.717, 24.591], [8.089, 8.118, 24.168], [9.839, 4.162, 24.538], [6.343, 0.281, 23.066], [7.285, 9.982, 15.616], [2.504, 1.868, 14.215], [9.764, 6.3, 18.964], [7.942, 9.351, 20.404], [6.865, 4.904, 16.091], [1.09, 2.87, 24.171], [2.364, 3.228, 17.863], [2.841, 5.532, 23.071], [9.835, 9.411, 24.539], [7.902, 4.952, 18.855], [1.163, 3.504, 15.722], [2.659, 2.599, 16.123], [9.097, 2.626, 20.308], [9.4, 6.29, 16.231], [8.073, 4.122, 20.666], [0.162, 7.91, 12.996], [3.026, 8.074, 20.42], [9.472, 2.412, 12.974], [2.826, 1.038, 16.916], [8.03, 2.474, 13.928], [5.968, 9.119, 13.414], [2.125, 0.119, 13.78], [0.715, 4.006, 17.339], [10.149, 2.505, 19.467], [6.561, 2.36, 17.725], [8.856, 6.389, 14.979], [7.413, 10.379, 18.737], [0.542, 0.032, 13.107], [9.939, 2.983, 18.139], [7.391, 5.488, 14.527], [9.627, 7.255, 17.127], [4.599, 9.504, 16.239], [1.06, 5.322, 18.471], [6.571, 3.048, 20.54]]}, "structure_after_r2SCAN": {"cell_angstrom": [10.5, 10.5, 30.0], "elements": "O O O O O O O O O O Si O O Si O Si O Si Si Si O O Si O Si Si O O O O O O O O O Si Si Si Si O O O O Si Si Si Si O O O O O O Si O Si Si Si O Si Si O O O Si O O O O O O O O O Hf O O Hf O O O O Hf Hf O Hf Hf O O O O O O O Hf Hf Hf O O O Hf O O O O Hf O O O O O Hf Hf O O O O Hf O O O Hf Hf O O Hf Hf O O O Hf O Hf O O Hf Hf O Hf O Hf O O O Ge O B Ge O O O O Ge O Ge Ge B O O O O O Ge O O O O", "tags": "11111101011001100110110011000111111010000000110010101101010001010100000021221212222211112112111112211221111222121222221121212211222221111121221111111111111111111111111", "positions_angstrom": [[1.725, 6.24, 11.791], [6.406, 6.471, 13.279], [9.645, 9.826, 11.24], [1.309, 0.524, 10.375], [9.667, 3.895, 10.923], [0.012, 4.976, 13.165], [4.453, 9.65, 7.167], [3.889, 10.803, 19.069], [8.537, 1.467, 6.718], [9.443, 6.448, 11.345], [3.253, 5.893, 12.194], [7.376, 3.233, 5.406], [0.946, 4.693, 7.407], [3.56, 3.128, 13.897], [5.508, 0.43, 11.113], [6.876, 3.673, 9.329], [5.668, 2.308, 6.93], [4.311, 1.101, 12.011], [1.794, 2.054, 10.635], [7.638, 4.477, 6.446], [7.42, 4.825, 10.322], [7.002, 2.111, 9.792], [7.037, 1.801, 6.191], [3.736, 7.984, 9.226], [10.308, 3.542, 12.378], [10.433, 10.285, 9.922], [4.227, 7.091, 6.819], [0.634, 2.072, 6.999], [2.06, 8.692, 7.301], [8.602, 9.304, 13.459], [3.948, 7.141, 13.012], [4.051, 5.796, 10.774], [3.729, 3.584, 15.478], [1.15, 2.768, 11.932], [7.373, 4.023, 13.516], [10.15, 5.696, 7.431], [7.242, 9.955, 13.99], [1.544, 3.213, 7.737], [5.978, 0.838, 9.578], [6.539, 0.26, 5.814], [0.088, 8.867, 9.133], [5.784, 6.479, 8.796], [7.687, 3.846, 7.944], [4.573, 2.698, 8.056], [5.487, 7.686, 12.753], [4.81, 7.004, 9.985], [0.469, 8.68, 7.551], [9.09, 5.178, 6.306], [5.633, 7.824, 11.127], [5.279, 3.87, 8.971], [3.426, 10.444, 12.762], [10.352, 9.984, 6.775], [3.337, 1.987, 11.075], [10.024, 9.356, 12.752], [9.738, 0.863, 8.906], [0.215, 6.406, 12.369], [5.798, 6.813, 7.189], [8.993, 5.25, 10.358], [4.536, 1.378, 9.012], [9.944, 0.983, 7.305], [3.575, 8.362, 7.637], [7.148, 1.024, 13.543], [6.461, 5.6, 6.36], [2.184, 9.732, 15.331], [6.073, 9.755, 7.03], [8.116, 2.499, 15.8], [9.519, 5.755, 8.924], [6.605, 8.215, 6.878], [3.15, 3.108, 7.396], [6.627, 10.364, 8.446], [1.504, 2.949, 9.324], [10.481, 7.232, 7.034], [3.973, 1.676, 22.962], [2.397, 5.537, 21.069], [0.471, 8.397, 24.351], [0.468, 9.651, 22.768], [7.775, 7.876, 19.752], [5.72, 5.812, 23.251], [4.699, 2.217, 13.178], [0.473, 6.925, 22.964], [5.719, 4.438, 24.721], [7.467, 9.653, 22.768], [9.221, 5.814, 23.251], [3.973, 3.145, 24.353], [4.075, 5.837, 19.156], [2.037, 1.692, 19.193], [5.475, 1.702, 19.472], [8.872, 5.56, 21.003], [7.47, 6.928, 22.961], [0.286, 2.234, 19.962], [3.306, 4.485, 13.039], [0.474, 4.4, 22.771], [6.026, 7.612, 17.486], [5.69, 0.382, 21.148], [7.498, 3.757, 17.181], [0.591, 9.618, 20.562], [2.805, 9.785, 17.197], [2.223, 1.998, 24.779], [2.22, 4.439, 24.73], [2.723, 7.991, 18.015], [4.115, 4.501, 20.697], [9.216, 1.999, 24.778], [2.223, 7.249, 24.779], [5.398, 8.4, 20.314], [5.873, 5.657, 21.124], [6.403, 9.49, 17.185], [9.23, 5.084, 16.69], [5.72, 9.689, 24.726], [7.471, 1.681, 22.953], [3.971, 6.928, 22.96], [2.188, 0.459, 21.11], [9.218, 0.563, 23.252], [5.895, 6.773, 19.208], [5.72, 7.247, 24.778], [9.221, 7.249, 24.777], [3.977, 9.652, 22.766], [3.968, 4.4, 22.77], [2.22, 0.563, 23.251], [1.236, 10.308, 18.774], [9.196, 10.308, 20.925], [0.47, 1.676, 22.968], [2.087, 6.78, 19.435], [3.972, 8.397, 24.351], [0.135, 7.771, 19.892], [2.221, 9.69, 24.72], [7.471, 3.147, 24.347], [3.88, 9.616, 20.716], [3.665, 2.722, 19.898], [7.471, 4.405, 22.765], [5.725, 1.996, 24.776], [7.47, 8.398, 24.352], [9.219, 4.441, 24.722], [5.723, 0.56, 23.25], [7.367, 9.882, 15.587], [2.329, 2.004, 14.303], [9.209, 6.576, 19.197], [7.334, 9.604, 20.606], [6.52, 4.95, 15.98], [0.471, 3.149, 24.355], [1.876, 3.544, 18.034], [2.222, 5.811, 23.256], [9.216, 9.69, 24.724], [7.356, 5.189, 18.971], [0.787, 3.701, 15.841], [2.308, 2.914, 16.292], [8.537, 2.922, 20.46], [8.905, 6.416, 16.312], [7.471, 4.369, 20.815], [0.191, 7.886, 13.014], [2.375, 8.339, 20.743], [9.526, 2.46, 13.267], [2.439, 1.374, 17.113], [7.987, 2.468, 14.08], [5.957, 9.079, 13.454], [2.141, 0.221, 13.93], [0.25, 4.279, 17.44], [9.614, 2.809, 19.645], [6.086, 2.628, 17.908], [8.475, 6.586, 15.022], [6.858, 10.58, 18.879], [0.558, -0.02, 13.286], [9.461, 3.304, 18.316], [7.193, 5.498, 14.46], [8.948, 7.331, 17.29], [4.671, 10.018, 16.659], [0.532, 5.695, 18.505], [5.986, 3.279, 20.671]]}, "run_times": ["melt and quench of 2 cells with the learned potential PET-MAD, 64 runs (167 atoms): 2,628 to 5,734 s each on 4 vCPUs (AMD EPYC, Intel Xeon).", "r²SCAN relaxation, 127 runs (167 atoms): 89 to 947 s each on 16 vCPUs (AMD EPYC, Intel Xeon).", "HSE06 single point, 4 runs (167 atoms): 550 to 1,149 s each on 16 vCPUs (AMD EPYC, Intel Xeon)."]}